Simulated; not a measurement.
{"material": "amorphous SiO₂/largely crystalline HfO₂ with an oxide layer of 75% Nb and 25% Sn", "family": "dipole layers between amorphous silica and largely crystalline hafnia", "design": {"dopant": "Nb", "codopant": "Sn", "share": 25}, "added_cations_1e14_per_cm2": {"Nb": 5.44, "Sn": 1.81}, "method": "Learned potentials made this structure. NEP89 quenched the two films, and PET-MAD relaxed them, and then, with every mass set to 25 u, melted the middle of the stack at 5000 K, held it at 3200 K for 4.5 ps, cooled it to 1400 K in 9 ps and then to 100 K, and relaxed it. r²SCAN at 500 eV (PAW, Γ point, dipole correction) then relaxed it for up to 12 steps, towards 0.12 eV/Å. Atoms tagged 0 stayed where the potentials put them, and those tagged 2 moved as one body. The undoped stacks' and crystalline oxides' values were calculated beforehand in the DFT code, with the same PAW files. A threshold shift is the vacuum step of a blank, which is the same stack with a layer of HfO₂, less this stack's.", "check_against_measurements": "This method missed its check: for six elements, differences between mean shifts were 0.32 V off, where 0.25 was allowed and predicting no change gives 0.44. That supports a large change's direction, and not its size. The other quantities are unchecked. No measured shift was compared for Nb. No measured shift was compared for Sn.", "limits": "There is no silicon channel, gate metal or fixed charge, and the layer was put at the interface by hand. The potentials have no explicit long-range electrostatics. PET-MAD's energies favour large dipoles more than r²SCAN's do, so it probably exaggerates differences between layers. The slab's free faces can set its gap. The melt's height is fixed by an assumed volume for each oxide, which the added thickness mostly repeats.", "note": "This is one small glass. Its step scatters from glass to glass by 0.6 to 1.2 V, depending on the layer, so only the mean of many is a prediction. A state's shares are as the DFT code divides it among the atoms, and another division would give other shares.", "zero_of_the_shifts": "The blank only adds HfO₂ to HfO₂, which should shift nothing, yet its vacuum step lies 0.26 ± 0.05 V from that of the stack with no layer, for an unknown cause. So the zero of these shifts is unsure by about that much, and those from the blank were mostly more negative than the measured ones. This layer's mean shift is negative from the blank and positive from the stack with no layer, so the calculation doesn't show which way it moves a threshold.", "threshold_shift_of_all_cells_V": {"mean": -0.261, "standard_error": 0.077, "cells": 123, "mean_from_the_stack_with_no_layer": 0.012}, "r2SCAN": {"vacuum_step_hafnia_less_silica_eV": -1.545, "slab_gap_eV": 3.245, "highest_filled_state_shares": {"O": 0.95, "Si": 0.0, "Hf": 0.05, "Nb": 0.0, "Sn": 0.0}, "lowest_empty_state_shares": {"O": 0.4, "Si": 0.0, "Hf": 0.05, "Nb": 0.44, "Sn": 0.11}, "threshold_shift_V": 0.123, "largest_force_left_eV_per_angstrom": 0.074, "dopants": {"Nb": {"effective_coordination_number": 4.69, "oxygen_bond_angstrom": 1.916, "share_of_its_oxygens_on_Si": 0.22, "share_of_its_oxygens_on_Hf": 0.52}, "Sn": {"effective_coordination_number": 5.38, "oxygen_bond_angstrom": 2.052, "share_of_its_oxygens_on_Si": 0.0, "share_of_its_oxygens_on_Hf": 1.0}}, "Si_O_Si_bridges": 44, "oxygens_on_one_Si": 8, "O_O_bonds": 0}, "structure_from_the_learned_potentials": {"cell_angstrom": [10.5, 10.5, 30.0], "elements": "O O Si O O O O O O Si Si O Si Si Si O O O Si O O O Si O O O Si Si O O Si O O O Si O Si O O Si O O O O O Si O Si O Si Si O O Si Si Si O O O O O Si O O O O Si Si O O O O Hf Hf O Hf O O Hf O Hf O O Hf Hf O Hf O Hf O O O O O O Hf O O O O O Hf O Hf O O Hf Hf O O Hf O O O O O O O O O Hf O O O O Hf O O Hf Hf Hf O O Hf O Hf Hf O O O O O Hf O O Nb O Nb O O O O Sn Sn O O O O Nb O O Nb Nb Nb O O O O O O O", "tags": "100001000111110101000100000111101001000111011101100111001001000100101010111212121111222121222211111122111121212122212122121122121111222222221122111111111111111111111111111", "positions_angstrom": [[5.0, 4.395, 10.265], [2.27, 1.735, 8.557], [4.449, 5.534, 6.359], [8.019, 7.15, 5.367], [8.524, 3.012, 6.591], [0.682, 4.365, 10.573], [5.318, 6.712, 5.618], [0.569, 9.319, 8.807], [6.514, 10.289, 7.857], [3.084, 0.826, 9.632], [0.567, 8.0, 12.061], [5.945, 8.808, 10.027], [2.847, 6.583, 16.403], [0.757, 0.607, 11.575], [6.81, 8.898, 8.674], [1.532, 6.826, 15.479], [5.598, 1.404, 5.994], [8.341, 9.027, 9.281], [6.651, 0.181, 6.259], [6.735, 7.722, 7.564], [9.37, 0.597, 8.01], [2.255, 0.738, 11.01], [8.494, 4.187, 7.704], [1.124, 5.967, 8.482], [9.398, 8.479, 7.058], [2.342, 7.92, 7.336], [1.857, 1.486, 6.969], [9.957, 3.294, 10.347], [4.547, 1.371, 10.009], [2.104, 7.631, 12.537], [7.463, 3.228, 12.35], [7.057, 4.287, 8.404], [3.498, 8.092, 16.653], [2.818, 5.676, 6.265], [5.484, 4.293, 8.749], [4.002, 5.647, 15.808], [4.62, 2.615, 6.492], [8.17, 0.663, 5.822], [8.886, 5.684, 7.288], [5.594, 8.973, 11.604], [6.85, 8.858, 12.679], [6.402, 4.474, 12.362], [1.88, 10.378, 6.737], [0.307, 9.526, 11.524], [3.871, 5.371, 12.515], [1.154, 5.854, 10.088], [4.791, 5.529, 7.954], [3.311, 6.766, 11.863], [4.964, 10.422, 11.966], [1.972, 9.331, 7.97], [1.638, 6.504, 7.016], [6.75, 1.935, 11.582], [0.799, 0.872, 13.175], [4.869, 4.262, 11.883], [9.27, 1.555, 6.687], [6.573, 7.714, 5.945], [0.212, 6.957, 10.854], [0.367, 1.914, 6.41], [4.869, 4.063, 5.759], [10.387, 1.74, 10.744], [4.868, 2.918, 8.093], [9.285, 6.987, 6.405], [3.149, 9.836, 8.962], [4.404, 2.721, 12.245], [9.59, 3.572, 8.732], [6.321, 9.27, 5.472], [5.183, 1.471, 11.502], [9.541, 9.507, 8.314], [6.156, 0.656, 14.11], [3.066, 2.214, 6.172], [2.691, 6.248, 10.452], [0.346, 6.641, 6.014], [6.61, 1.804, 19.121], [8.4, 4.398, 20.311], [6.353, 8.51, 20.861], [3.11, 0.745, 23.096], [9.96, 8.854, 20.682], [8.359, 9.837, 22.617], [4.635, 9.754, 20.495], [6.608, 7.432, 24.631], [8.042, 9.622, 20.551], [6.779, 4.651, 16.485], [10.204, 7.756, 13.421], [8.424, 3.315, 15.736], [10.109, 5.993, 23.107], [3.105, 4.619, 24.581], [8.362, 3.328, 24.204], [5.005, 2.981, 18.626], [4.86, 8.58, 24.201], [8.101, 8.216, 19.088], [1.36, 7.109, 22.815], [4.858, 1.864, 22.81], [4.86, 7.111, 22.813], [3.107, 9.869, 24.564], [8.839, 0.135, 14.404], [6.46, 7.027, 19.446], [0.352, 9.461, 15.613], [1.266, 7.838, 19.266], [1.97, 2.282, 18.708], [10.295, 3.33, 20.032], [10.108, 7.431, 24.63], [3.109, 5.992, 23.107], [2.91, 0.638, 21.0], [1.563, 2.546, 20.776], [4.05, 0.286, 16.57], [0.142, 0.899, 20.841], [6.608, 5.995, 23.104], [1.372, 9.639, 20.43], [10.113, 2.178, 24.624], [6.43, 0.586, 20.943], [8.359, 8.583, 24.202], [8.204, 3.07, 18.678], [8.364, 4.587, 22.624], [1.363, 1.863, 22.805], [1.355, 9.835, 22.617], [5.644, 10.371, 18.664], [6.612, 9.875, 24.573], [9.809, 7.223, 17.227], [4.865, 9.836, 22.618], [10.114, 4.621, 24.582], [3.046, 6.929, 19.497], [3.109, 2.175, 24.631], [6.655, 5.707, 20.958], [3.326, 5.753, 20.977], [4.855, 4.585, 22.625], [4.859, 3.328, 24.206], [6.678, 3.199, 20.655], [6.61, 4.622, 24.575], [7.952, 6.389, 16.698], [4.899, 4.248, 20.506], [4.928, 4.39, 17.041], [1.707, 1.26, 15.932], [8.358, 7.112, 22.813], [10.111, 0.744, 23.098], [6.609, 2.181, 24.627], [1.36, 8.579, 24.202], [6.609, 0.746, 23.099], [3.112, 7.429, 24.633], [10.109, 9.873, 24.572], [8.361, 1.863, 22.811], [8.74, 3.614, 11.399], [3.336, 3.188, 20.906], [1.362, 3.328, 24.203], [1.36, 4.584, 22.622], [9.64, 1.858, 16.726], [0.111, 1.151, 14.913], [9.112, 5.155, 15.675], [4.995, 9.053, 17.338], [3.113, 9.966, 18.766], [4.688, 8.083, 19.112], [6.258, 9.646, 16.004], [0.646, 0.063, 18.416], [9.825, 1.728, 18.739], [9.87, 7.257, 19.316], [9.796, 5.905, 20.797], [4.525, 2.892, 15.7], [7.673, 2.972, 13.935], [3.048, 8.518, 20.945], [2.265, 0.778, 17.692], [4.97, 5.547, 18.876], [2.475, 5.915, 17.832], [5.448, 1.299, 15.699], [7.387, 9.56, 14.376], [10.407, 7.783, 15.347], [6.235, 7.456, 17.303], [10.13, 2.828, 14.547], [8.221, 7.964, 15.255], [4.567, 7.77, 11.866], [6.849, 1.858, 16.761], [8.097, 5.757, 18.724], [8.31, 0.522, 19.146]]}, "structure_after_r2SCAN": {"cell_angstrom": [10.5, 10.5, 30.0], "elements": "O O Si O O O O O O Si Si O Si Si Si O O O Si O O O Si O O O Si Si O O Si O O O Si O Si O O Si O O O O O Si O Si O Si Si O O Si Si Si O O O O O Si O O O O Si Si O O O O Hf Hf O Hf O O Hf O Hf O O Hf Hf O Hf O Hf O O O O O O Hf O O O O O Hf O Hf O O Hf Hf O O Hf O O O O O O O O O Hf O O O O Hf O O Hf Hf Hf O O Hf O Hf Hf O O O O O Hf O O Nb O Nb O O O O Sn Sn O O O O Nb O O Nb Nb Nb O O O O O O O", "tags": "100001000111110101000100000111101001000111011101100111001001000100101010111212121111222121222211111122111121212122212122121122121111222222221122111111111111111111111111111", "positions_angstrom": [[5.008, 4.385, 10.265], [2.27, 1.735, 8.557], [4.449, 5.534, 6.359], [8.019, 7.15, 5.367], [8.524, 3.012, 6.591], [0.69, 4.381, 10.574], [5.318, 6.712, 5.618], [0.569, 9.319, 8.807], [6.514, 10.289, 7.857], [3.124, 0.833, 9.605], [0.632, 8.049, 11.993], [5.919, 8.76, 9.993], [2.887, 6.684, 16.246], [0.82, 0.649, 11.518], [6.81, 8.898, 8.674], [1.595, 6.94, 15.306], [5.598, 1.404, 5.994], [8.338, 9.036, 9.284], [6.651, 0.181, 6.259], [6.735, 7.722, 7.564], [9.37, 0.597, 8.01], [2.327, 0.789, 10.996], [8.494, 4.187, 7.704], [1.124, 5.967, 8.482], [9.398, 8.479, 7.058], [2.342, 7.92, 7.336], [1.857, 1.486, 6.969], [9.975, 3.306, 10.333], [4.6, 1.354, 9.961], [2.158, 7.662, 12.475], [7.477, 3.209, 12.312], [7.057, 4.287, 8.404], [3.573, 8.177, 16.512], [2.818, 5.676, 6.265], [5.484, 4.293, 8.749], [4.033, 5.745, 15.641], [4.62, 2.615, 6.492], [8.17, 0.663, 5.822], [8.886, 5.684, 7.288], [5.613, 8.94, 11.571], [6.916, 8.866, 12.58], [6.407, 4.446, 12.355], [1.88, 10.378, 6.737], [0.384, 9.574, 11.466], [3.874, 5.333, 12.518], [1.181, 5.856, 10.08], [4.791, 5.529, 7.954], [3.35, 6.737, 11.852], [4.964, 10.386, 11.903], [1.972, 9.331, 7.97], [1.638, 6.504, 7.016], [6.775, 1.931, 11.514], [0.891, 0.932, 13.107], [4.876, 4.23, 11.877], [9.27, 1.555, 6.687], [6.573, 7.714, 5.945], [0.257, 6.991, 10.811], [0.367, 1.914, 6.41], [4.869, 4.063, 5.759], [10.429, 1.758, 10.697], [4.868, 2.918, 8.093], [9.285, 6.987, 6.405], [3.149, 9.836, 8.962], [4.431, 2.679, 12.223], [9.59, 3.572, 8.732], [6.321, 9.27, 5.472], [5.214, 1.441, 11.462], [9.541, 9.507, 8.314], [6.239, 0.704, 13.898], [3.066, 2.214, 6.172], [2.725, 6.213, 10.446], [0.346, 6.641, 6.014], [6.719, 1.949, 18.895], [8.498, 4.554, 20.088], [6.45, 8.668, 20.655], [3.208, 0.931, 22.871], [10.068, 9.035, 20.466], [8.458, 10.023, 22.392], [4.74, 9.923, 20.282], [6.707, 7.618, 24.405], [8.129, 9.77, 20.343], [6.836, 4.763, 16.279], [10.24, 7.842, 13.328], [8.515, 3.392, 15.652], [10.208, 6.179, 22.882], [3.204, 4.805, 24.356], [8.462, 3.514, 23.978], [5.09, 3.11, 18.43], [4.96, 8.766, 23.976], [8.21, 8.341, 18.9], [1.46, 7.295, 22.59], [4.957, 2.05, 22.585], [4.959, 7.297, 22.587], [3.206, 10.055, 24.339], [8.925, 0.215, 14.283], [6.55, 7.175, 19.242], [0.464, 9.596, 15.526], [1.373, 8.03, 19.052], [2.09, 2.476, 18.514], [10.392, 3.529, 19.831], [10.207, 7.617, 24.405], [3.208, 6.178, 22.882], [3.002, 0.818, 20.768], [1.679, 2.758, 20.564], [4.155, 0.404, 16.34], [0.241, 1.1, 20.608], [6.707, 6.181, 22.879], [1.486, 9.814, 20.221], [10.212, 2.364, 24.398], [6.53, 0.75, 20.72], [8.458, 8.769, 23.977], [8.333, 3.209, 18.44], [8.463, 4.773, 22.399], [1.462, 2.049, 22.58], [1.454, 10.02, 22.392], [5.774, 10.505, 18.454], [6.71, 10.061, 24.348], [9.894, 7.32, 17.072], [4.964, 10.022, 22.393], [10.213, 4.807, 24.356], [3.149, 7.091, 19.274], [3.208, 2.361, 24.405], [6.731, 5.864, 20.748], [3.435, 5.932, 20.756], [4.954, 4.771, 22.399], [4.958, 3.514, 23.98], [6.795, 3.36, 20.415], [6.709, 4.808, 24.35], [8.016, 6.479, 16.513], [5.003, 4.41, 20.292], [4.999, 4.498, 16.838], [1.828, 1.427, 15.766], [8.457, 7.298, 22.588], [10.21, 0.93, 22.872], [6.708, 2.367, 24.401], [1.458, 8.764, 23.976], [6.708, 0.932, 22.873], [3.211, 7.615, 24.408], [10.208, 10.059, 24.347], [8.46, 2.049, 22.585], [8.758, 3.609, 11.384], [3.45, 3.364, 20.746], [1.461, 3.513, 23.978], [1.458, 4.769, 22.397], [9.754, 1.944, 16.605], [0.184, 1.244, 14.811], [9.214, 5.219, 15.576], [5.062, 9.184, 17.156], [3.268, 10.118, 18.532], [4.797, 8.238, 18.927], [6.36, 9.773, 15.834], [0.797, 0.245, 18.244], [9.956, 1.862, 18.604], [9.994, 7.434, 19.118], [9.884, 6.086, 20.578], [4.626, 2.992, 15.496], [7.687, 2.953, 13.9], [3.151, 8.687, 20.724], [2.412, 0.967, 17.499], [5.044, 5.698, 18.647], [2.49, 6.031, 17.67], [5.562, 1.411, 15.475], [7.479, 9.634, 14.238], [10.486, 7.925, 15.237], [6.31, 7.596, 17.106], [10.153, 2.896, 14.392], [8.318, 8.049, 15.124], [4.631, 7.71, 11.88], [6.94, 1.943, 16.594], [8.135, 5.873, 18.521], [8.424, 0.672, 18.96]]}, "run_times": ["melt and quench of 2 cells with the learned potential PET-MAD, 64 runs (171 atoms): 3,361 to 6,929 s each on 4 vCPUs (AMD EPYC, Intel Xeon).", "r²SCAN relaxation, 128 runs (171 atoms): 155 to 892 s each on 16 vCPUs (AMD EPYC, Intel Xeon).", "HSE06 single point, 4 runs (171 atoms): 633 to 824 s each on 16 vCPUs (AMD EPYC, Intel Xeon)."]}